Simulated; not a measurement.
{"formula": "CsK2RhO4", "space_group": "I-42m", "property": "spin–orbit splittings at the band edges", "method": {"name": "r²SCAN with spin–orbit coupling", "program": "dft", "known_error": "In our tests on 11 semiconductors with no atom heavier than tellurium, r²SCAN's split-off energies were typically 5% under the measured ones (in Carrier and Wei, arXiv:cond-mat/0403409), while its gaps are usually too narrow, and its spin splittings have had only one test against measurement (Sakano et al., arXiv:1205.3005)."}, "notes": ["The bands, and so the gap, were made self-consistent with spin–orbit coupling, with no atom moved.", "Coordinates of k are in the reciprocal axes of the conventional cell.", "The remaining notes are on the crystal's structure and ground state.", "In our tests on compounds of Rh, Ir, Pd, Pt or Au with oxygen or a halogen, the gap in r²SCAN was typically 30 to 50% narrower than HSE06's, which may itself be too wide."], "structure": {"cell": {"a": 6.554, "c": 7.765}, "sites": [["Cs", "2a", 0, 0, 0], ["K", "4d", 0, 0.5, 0.25], ["Rh", "2b", 0, 0, 0.5], ["O", "8i", 0.1678, 0.1678, 0.3735]], "relaxed_in": "r²SCAN", "starting_structure": "a calculated one from the Alexandria database"}, "values": {"r²SCAN_gap_without_the_coupling_eV": 1.12, "r²SCAN_gap_with_the_coupling_eV": 1.13, "valence_top_at": "zone-boundary point k = (0.5, 0.5, 0.5)", "conduction_bottom_at": "near k = (0.35, 0, 0.02)", "valence_spin_splitting_meV": 0, "conduction_spin_splitting_meV": 16}, "ground_state": {"method": "r²SCAN", "program": "dft", "energy_above_hull_meV_per_atom": 64, "magnetic_order": "none"}, "notes_on_the_results": {"notes": ["Without the coupling, neither edge is a threefold level that lies clear of the other bands, so no split-off energy is given.", "Spins at the valence edge: the band's two branches lie within 1 meV of each other. The edge is a valley away from the k-points at which time reversal makes them meet, so it has no linear coefficient.", "Spins at the conduction edge: the band's two branches lie 16 meV apart. The edge is a valley away from the k-points at which time reversal makes them meet, so it has no linear coefficient. Of such points the band comes nearest to the edge at the zone-boundary point k = (0.5, 0.5, 0), 42 meV higher, near which its branches part by 2αk, with α of 0.07 eV Å along [1 −1 0] and next to nothing across it."]}, "run_times": {"this_property": ["r²SCAN+SOC single point with band energies (8 atoms, 75 k-points, with a search for the band edges over many further k-points): 23 s on 16 vCPUs (Intel Xeon)."]}}